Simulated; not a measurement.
{"formula": "Ba3SrO4", "space_group": "Cmmm", "property": "phonon spectrum", "method": {"name": "harmonic phonons by finite displacements in r²SCAN", "program": "The DFT code for the forces and phonopy 4.13 for the interpolation, with our own scripts for the force constants and sums", "known_error": "In our tests of r²SCAN on insulators without moments, the highest optical frequency at Γ, without any longitudinal shift, was typically 1.3% from the measured one (91 crystals) and the entropy at 298 K 1.2% (62), with nine in ten within about 6 and 4%, but one soft polar mode was 30% too low."}, "notes": ["The force constants are from frozen waves at 8 distinct wavevectors, on a superlattice that is at least 15 Å across.", "The LO–TO splitting is from Born charges and ε∞ found by perturbation theory with r²SCAN.", "The optical frequencies at Γ are without the shift of the longitudinal modes.", "The sums over the modes are given whether or not the crystal survives to each temperature, and leave out anharmonicity and thermal expansion.", "An instability between the calculated wavevectors could be missed, as could a weak one to a uniform strain.", "The Debye temperature is that of a Debye spectrum with the same mean frequency, and can lie far from the usual one, which rests on the sound waves.", "The dispersion's lines are in the reciprocal axes of the conventional cell, and run from Γ up to the wave that doubles the primitive cell. A point with * is interpolated, which is least sure for the lowest branches, and can make a real mode imaginary. At ζ = 0 the longitudinal modes have their shift for that direction.", "Wavevectors q are in the reciprocal axes of the conventional cell. After ≡ comes the shortest equivalent one.", "The remaining notes are on the crystal's structure and ground state.", "The gap in r²SCAN is typically 20 to 30% too narrow, by our tests."], "values": {"has_imaginary_modes": false, "highest_frequency_cm-1": 423, "optical_frequencies_at_gamma_cm-1": [64, 64, 65, 69, 88, 91, 92, 102, 108, 148, 165, 167, 178, 191, 193, 196, 245, 254, 258, 375, 417], "highest_longitudinal_frequency_at_gamma_cm-1": 423, "frequencies_at_zone_boundary_cm-1": {"q = (1/2, 1/2, 0)": [47, 49, 56, 57, 76, 89, 90, 106, 111, 128, 139, 149, 151, 154, 162, 169, 218, 221, 226, 246, 315, 316, 411, 418], "q = (1, 0, 0) ≡ (0, 1, 0)": [59, 61, 62, 69, 69, 80, 95, 97, 113, 124, 125, 128, 140, 151, 156, 181, 183, 184, 226, 249, 321, 345, 386, 393], "q = (1, 0, 1/2)": [62, 64, 67, 68, 83, 84, 89, 97, 103, 125, 125, 155, 166, 175, 176, 191, 198, 201, 226, 240, 254, 258, 373, 417], "q = (0, 0, 1/2)": [64, 68, 90, 95, 103, 114, 116, 117, 118, 119, 133, 139, 161, 186, 200, 201, 202, 215, 229, 236, 252, 309, 341, 387], "q = (1/2, 1/2, 1/2)": [69, 78, 78, 85, 93, 95, 101, 115, 140, 140, 140, 146, 149, 163, 179, 218, 226, 227, 228, 245, 297, 309, 340, 340]}, "dispersion_cm-1": {"(ζ, 0, 0)": {"ζ = 0": [0, 0, 0, 64, 65, 65, 69, 91, 92, 92, 102, 148, 149, 167, 178, 183, 193, 196, 245, 254, 258, 375, 417, 420], "ζ = 1/4*": [26, 27, 50, 65, 67, 68, 68, 93, 100, 104, 109, 146, 161, 167, 184, 185, 188, 200, 236, 243, 258, 371, 414, 417], "ζ = 1/2*": [44, 52, 67, 67, 70, 71, 90, 94, 115, 124, 134, 137, 149, 155, 164, 170, 208, 218, 221, 247, 267, 357, 406, 408], "ζ = 3/4*": [55, 64, 67, 68, 72, 77, 84, 111, 117, 125, 129, 137, 143, 148, 155, 169, 193, 200, 231, 236, 319, 337, 395, 397], "ζ = 1": [59, 61, 62, 69, 69, 80, 95, 97, 113, 124, 125, 128, 140, 151, 156, 181, 183, 184, 226, 249, 321, 345, 386, 393]}, "(0, ζ, 0)": {"ζ = 0": [0, 0, 0, 64, 64, 68, 69, 88, 92, 102, 108, 140, 163, 165, 178, 191, 193, 196, 223, 254, 258, 375, 417, 423], "ζ = 1/4*": [22, 22, 37, 64, 67, 69, 72, 89, 92, 108, 113, 140, 163, 166, 182, 189, 190, 196, 237, 256, 256, 372, 414, 423], "ζ = 1/2*": [38, 39, 65, 69, 69, 74, 82, 89, 89, 120, 124, 138, 157, 164, 178, 187, 190, 194, 247, 257, 271, 362, 406, 418], "ζ = 3/4*": [51, 52, 64, 69, 74, 84, 90, 91, 99, 125, 129, 132, 146, 156, 164, 185, 186, 187, 233, 253, 305, 349, 393, 404], "ζ = 1": [59, 61, 62, 69, 69, 80, 95, 97, 113, 124, 125, 128, 140, 151, 156, 181, 183, 184, 226, 249, 321, 345, 386, 393]}, "(0, 0, ζ)": {"ζ = 0": [0, 0, 0, 64, 64, 65, 69, 88, 91, 94, 108, 148, 152, 165, 167, 191, 193, 196, 245, 254, 258, 375, 417, 419], "ζ = 1/8*": [27, 27, 50, 66, 70, 75, 78, 91, 100, 105, 117, 147, 164, 164, 182, 183, 201, 204, 236, 252, 252, 361, 402, 416], "ζ = 1/4*": [45, 51, 72, 80, 91, 92, 97, 98, 115, 123, 142, 144, 150, 158, 181, 190, 217, 218, 237, 244, 269, 325, 364, 408], "ζ = 3/8*": [56, 73, 74, 93, 94, 110, 113, 115, 122, 130, 131, 135, 159, 174, 192, 198, 204, 215, 234, 240, 276, 321, 325, 395], "ζ = 1/2": [64, 68, 90, 95, 103, 114, 116, 117, 118, 119, 133, 139, 161, 186, 200, 201, 202, 215, 229, 236, 252, 309, 341, 387]}}, "density_of_states": {"bin_width_cm-1": 25, "percent_of_modes": [0, 2, 12, 14, 9, 13, 9, 7, 7, 8, 3, 2, 2, 3, 2, 2, 3]}, "mean_frequency_cm-1": 171, "mean_frequency_by_element_cm-1": {"Ba": 98, "Sr": 120, "O": 239}, "debye_temperature_of_the_mean_frequency_K": 328, "widest_gap_cm-1": 0, "zero_point_energy_meV_per_atom": 31.8, "vibrational_free_energy_meV_per_atom": {"50 K": 31, "100 K": 27, "200 K": 7, "298 K": -24, "600 K": -161, "1000 K": -402}, "vibrational_entropy_J_per_K_mol_atoms": {"50 K": 4.1, "100 K": 12.4, "200 K": 25.5, "298 K": 34.5, "600 K": 51.3, "1000 K": 63.9}, "isochoric_heat_capacity_J_per_K_mol_atoms": {"50 K": 8.0, "100 K": 15.8, "200 K": 21.5, "298 K": 23.2, "600 K": 24.5, "1000 K": 24.8}, "isochoric_specific_heat_at_298_K_J_per_g_K": 0.33, "mean_on_site_force_constant_N_per_m": {"Ba": 93, "Sr": 88, "O": 60}, "rms_displacement_along_one_axis_at_298_K_Å": {"Ba": 0.093, "Sr": 0.095, "O": 0.114}, "rms_displacement_along_one_axis_at_0_K_Å": {"Ba": 0.038, "Sr": 0.043, "O": 0.071}, "rms_displacement_by_axis_at_298_K_Å": {"Ba": {"a": 0.094, "b": 0.094, "c": 0.092}, "Sr": {"a": 0.093, "b": 0.093, "c": 0.099}, "O": {"a": 0.112, "b": 0.116, "c": 0.112}}}, "structure": {"cell": {"a": 7.719, "b": 10.903, "c": 3.853}, "sites": [["Ba", "2a", 0, 0, 0], ["Ba", "4f", 0.25, 0.25, 0.5], ["Sr", "2b", 0.5, 0, 0], ["O", "4h", 0.2595, 0, 0.5], ["O", "4i", 0, 0.2559, 0]], "relaxed_in": "r²SCAN", "starting_structure": "a calculated one from the Alexandria database"}, "ground_state": {"method": "r²SCAN", "program": "dft", "energy_above_hull_meV_per_atom": 24, "magnetic_order": "none"}, "notes_on_the_results": {"notes": ["The zone's boundary is listed only where a wave doubles the cell. The softest mode there has 99% of its kinetic energy on Ba. Ba moves furthest.", "The spectrum has no gap wider than 6 cm⁻¹."]}, "run_times": {"this_property": ["r²SCAN single point, 13 runs (8 atoms, 128 k-points): 12 to 23 s each on 4 vCPUs (AMD EPYC), summing to 4.0 min.", "r²SCAN single point, 42 runs: from 9 s (16 atoms, 64 k-points) to 25 s (32 atoms, 32 k-points) on 16 vCPUs (AMD EPYC), summing to 11 min.", "r²SCAN DFPT permittivity and Born charges with their ground state (8 atoms, 96 k-points, further k-points of its own for the field's response): 14 s on 16 vCPUs (AMD EPYC).", "phonopy, phonon spectrum and thermal properties from given force constants (8 atoms): 3 s on 4 vCPUs (Intel Xeon).", "phonopy, phonon density of states from given force constants (8 atoms): 2 s on 4 vCPUs (Intel Xeon).", "phonopy, phonon dispersion from given force constants (8 atoms): 2 s on 4 vCPUs (Intel Xeon).", "Together these used 3.2 vCPU-hours."]}}